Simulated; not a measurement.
{"formula": "YGeS", "space_group": "P4/nmm", "property": "orbital make-up of the electronic states", "method": {"name": "r²SCAN, with Löwdin's projections of the states", "program": "our DFT code", "known_error": "In our tests on 61 crystals, our DFT code and VASP agreed within 0.05 eV on a centre and 1 point on a share nine times in ten, but another choice of orbitals often changes a share by 10 to 60% of itself, and typically moves a centre by 0.1 eV, or by 0.3 for an early metal's d and 0.7 for a metal's p."}, "notes": ["Our DFT code projects the states on free atoms' orbitals, made orthogonal by Löwdin's method, and our own script averages over energy, so counts and shares are approximate.", "A shell's centre is the mean energy of the middle 80% of its filled states, over all its element's atoms, and its marks are the means around their 10% and 90% points. Its count includes its share of the bonds, so a formally empty shell has one too.", "Energies are from the Fermi level, and states are counted down to −17 eV. A shell may have gaps between its marks, so its centre is a mean and needn't be a level. Weight in a distant band can pull a mark far out, and the centre too.", "Densities of states are of both spins, and are converged to about 5%, except beside narrow peaks and in dips. Those at the Fermi level are averaged over about 0.1 eV, so beside a steep edge they take in its tail.", "The rest of the states lies in shells that aren't named, such as most elements' outer s, or in no orbital, as between the atoms. Most metals' empty p shells aren't projected on, so their neighbours' counts and shares take in part of that weight.", "The d shell of Y is wide enough to take in part of the neighbours' states, so its weight in the filled states and at the Fermi level can be too high."], "structure": {"origin_choice": 2, "cell": {"a": 3.769, "c": 8.843}, "sites": [["Y", "2c", 0.25, 0.25, 0.2961], ["Ge", "2a", 0.75, 0.25, 0], ["S", "2c", 0.25, 0.25, 0.6224]], "relaxed_in": "r²SCAN", "starting_structure": "a calculated one from the Alexandria database"}, "values": {"filled_shells": {"Y 4d": {"electrons_per_atom": 1.9, "centre_eV": null, "lower_mark_eV": null, "upper_mark_eV": -0.6}, "Ge 4s": {"electrons_per_atom": 1.4, "centre_eV": -8.05, "lower_mark_eV": -11.1, "upper_mark_eV": -3.3}, "Ge 4p": {"electrons_per_atom": 2.7, "centre_eV": null, "lower_mark_eV": null, "upper_mark_eV": -0.5}, "S 3p": {"electrons_per_atom": 4.7, "centre_eV": -3.37, "lower_mark_eV": -4.8, "upper_mark_eV": -1.8}}, "states_at_the_fermi_level_per_eV_per_atom": 0.3, "mean_states_per_eV_per_atom_in_ranges_from_the_fermi_level": {"−1.5 to 0 eV": 0.43, "−0.3 to 0 eV": 0.29, "0 to 0.3 eV": 0.37, "0 to 1.5 eV": 0.2}, "shares_at_the_fermi_level_percent": {"Ge 4p": 48, "Y 4d": 39, "S 3p": 6, "Ge 4s": 4, "the rest": 3}, "states_at_the_fermi_level_per_eV_per_atom_of_its_element": {"Y 4d": 0.35, "Ge 4s": 0.035, "Ge 4p": 0.44, "S 3p": 0.053}}, "ground_state": {"method": "r²SCAN", "program": "our DFT code", "energy_above_hull_meV_per_atom": 66, "magnetic_order": "none"}, "notes_on_the_results": {"notes": ["Part of Y 4d lies far down, among the s bands, which pull its lower mark down to −11.2 eV, and can pull its centre too, which comes out at −3.69 eV, so neither is given as a value.", "Part of Ge 4p lies far down, among the s bands, which pull its lower mark down to −8.2 eV, and can pull its centre too, which comes out at −2.71 eV, so neither is given as a value.", "Within 1.5 eV of the Fermi level the density of states, per eV and atom and averaged over about 0.1 eV, is highest (0.76) at −0.90 eV. It stays above half of that from −1.28 to −0.58 eV. Within 1.5 eV of the Fermi level it is lowest (0.12) at +0.70 eV."]}, "run_times": {"this_property": ["Our DFT code, r²SCAN single point with density of states (6 atoms, 400 k-points, 2,312-point k-mesh for the density of states): 22 s on 4 vCPUs (AMD EPYC)."]}}